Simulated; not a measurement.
{"series": "Asymmetric high-angle grain boundaries in W (bcc)", "what_changes": "the misorientation and the plane, drawn at random from those that fit a small cell, and not from a real film's", "about": "These values are gathered from the members' own records, and the series may have further members that aren't given here. A pair of members is compared in the methods that have both. The methods disagree on it if two put it in opposite orders, each by more than any stated margin, and it's otherwise too close to tell if one is within that margin. Signs are counted likewise. A percentage is null where the mean size is within the margin. Agreement between methods doesn't show that they're right.", "quantities": [{"quantity": "the specific resistance at 300 K, in fΩ m²", "methods_and_checks": ["Plane-wave DFT, of one flat boundary in a small repeat, which r²SCAN relaxed from learned potentials' proposals. A resistance is from the Landauer transmission, and leaves out the perfect crystals' ballistic one. This method missed its lab check. As a share of what measured polycrystals show for each boundary crossed, which is itself uncertain by up to twofold, the median resistance of three to five clean general boundaries was about 110% in Al, 30% in Cu and 30% in Ni. Against less certain measurements it was about 110% in Ag, 50% in Au and 90% in Mo. In Zn the search gave too few boundaries to compare. Earlier studies by this method missed too, as real boundaries in bulk metals resisted more than the calculated ones. These energies haven't been compared with measurements."], "members": [{"member": "asymmetric 21.8° boundary (1 -5 3)/(1 -17 5) (Σ21)", "note": "In r²SCAN, PBEsol and PBEsol+SOC: a crystal's potential in the slab strays from its bulk's by over 0.15 eV somewhere, so the slab may be too short.", "r²SCAN": 1.35, "PBEsol": 1.24, "LAK": 1.57, "PBEsol+SOC": 1.52}, {"member": "asymmetric 27.8° boundary (2 -8 7)/(-10 4 1) (Σ13)", "r²SCAN": 1.5, "PBEsol": 1.39, "LAK": 1.73, "PBEsol+SOC": 1.63}, {"member": "asymmetric 33.6° boundary (-2 -13 5)/(-3 -3 2) (Σ33)", "r²SCAN": 1.36, "PBEsol": 1.25, "LAK": 1.62, "PBEsol+SOC": 1.51}, {"member": "asymmetric 35.4° boundary (1 -4 1)/(-11 -4 5) (Σ27)", "note": "In r²SCAN another form, within 0.01 J/m² of this one, resists 12% more.", "r²SCAN": 1.45, "PBEsol": 1.36, "LAK": 1.66, "PBEsol+SOC": 1.65}, {"member": "asymmetric 40.5° boundary (5 -14 3)/(-5 -13 6) (Σ23)", "r²SCAN": 1.53, "PBEsol": 1.4, "LAK": 1.82, "PBEsol+SOC": 1.71}, {"member": "asymmetric 43.2° boundary (5 -8 4)/(-10 -2 1) (Σ35)", "r²SCAN": 1.49, "PBEsol": 1.36, "LAK": 1.79, "PBEsol+SOC": 1.65}, {"member": "asymmetric 44.4° boundary (1 -11 5)/(-1 -1 1) (Σ21)", "note": "In r²SCAN another form, within 0.01 J/m² of this one, resists 16% more.", "r²SCAN": 1.24, "PBEsol": 1.15, "LAK": 1.46, "PBEsol+SOC": 1.41}, {"member": "asymmetric 46.4° boundary (12 -11 5)/(16 -3 -5) (Σ29)", "r²SCAN": 1.55, "PBEsol": 1.42, "LAK": 1.73, "PBEsol+SOC": 1.71}, {"member": "asymmetric 48.2° boundary (5 -7 1)/(-1 -1 1) (Σ15)", "r²SCAN": 1.5, "PBEsol": 1.38, "LAK": 1.77, "PBEsol+SOC": 1.66}, {"member": "asymmetric 48.9° boundary (1 -4 0)/(-10 -2 7) (Σ51)", "r²SCAN": 1.66, "PBEsol": 1.53, "LAK": 2.0, "PBEsol+SOC": 1.78}, {"member": "asymmetric 50.1° boundary (2 -3 0)/(-2 8 -7) (Σ39)", "r²SCAN": 1.67, "PBEsol": 1.52, "LAK": 1.97, "PBEsol+SOC": 1.78}, {"member": "asymmetric 52.2° boundary (3 -4 0)/(2 -11 10) (Σ75)", "r²SCAN": 1.63, "PBEsol": 1.47, "LAK": 2.0, "PBEsol+SOC": 1.7}, {"member": "asymmetric 52.2° boundary (5 -11 3)/(-5 -9 7) (Σ31)", "r²SCAN": 1.46, "PBEsol": 1.34, "LAK": 1.74, "PBEsol+SOC": 1.57}, {"member": "asymmetric 61.9° boundary (1 -5 5)/(-7 -1 1) (Σ17)", "note": "Fewer than two of the independent searches ended on a form that r²SCAN puts within 0.03 J/m² of this one, so a lower one may well exist.", "r²SCAN": 1.62, "PBEsol": 1.46, "LAK": 2.06, "PBEsol+SOC": 1.83}], "agreement": {"margin": 0.06, "all methods": {"on_each_member's_sign": {"agree": 14, "disagree": 0}, "on_each_pair's_order": {"agree": 53, "disagree": 1, "too_close_to_tell": 37}}, "PBEsol against r²SCAN": {"on_each_member's_sign": {"agree": 14, "disagree": 0}, "on_each_pair's_order": {"agree": 61, "disagree": 0, "too_close_to_tell": 30}, "mean_difference": -0.124, "mean_absolute_difference_as_percent_of_the_mean_size": 8.3, "mean_absolute_difference_in_changes_between_members_as_percent_of_their_mean_size": 17.6}, "LAK against r²SCAN": {"on_each_member's_sign": {"agree": 14, "disagree": 0}, "on_each_pair's_order": {"agree": 65, "disagree": 0, "too_close_to_tell": 26}, "mean_difference": 0.279, "mean_absolute_difference_as_percent_of_the_mean_size": 18.6, "mean_absolute_difference_in_changes_between_members_as_percent_of_their_mean_size": 54.8}, "PBEsol+SOC against r²SCAN": {"on_each_member's_sign": {"agree": 14, "disagree": 0}, "on_each_pair's_order": {"agree": 58, "disagree": 0, "too_close_to_tell": 33}, "mean_difference": 0.15, "mean_absolute_difference_as_percent_of_the_mean_size": 10.0, "mean_absolute_difference_in_changes_between_members_as_percent_of_their_mean_size": 30.5}}}, {"quantity": "the energy, in J/m²", "methods_and_checks": ["Plane-wave DFT, of one flat boundary in a small repeat, which r²SCAN relaxed from learned potentials' proposals. A resistance is from the Landauer transmission, and leaves out the perfect crystals' ballistic one. This method missed its lab check. As a share of what measured polycrystals show for each boundary crossed, which is itself uncertain by up to twofold, the median resistance of three to five clean general boundaries was about 110% in Al, 30% in Cu and 30% in Ni. Against less certain measurements it was about 110% in Ag, 50% in Au and 90% in Mo. In Zn the search gave too few boundaries to compare. Earlier studies by this method missed too, as real boundaries in bulk metals resisted more than the calculated ones. These energies haven't been compared with measurements."], "members": [{"member": "asymmetric 21.8° boundary (1 -5 3)/(1 -17 5) (Σ21)", "note": "In r²SCAN, PBEsol and PBEsol+SOC: a crystal's potential in the slab strays from its bulk's by over 0.15 eV somewhere, so the slab may be too short.", "r²SCAN": 2.79, "PBEsol": 2.65, "RPBE": 2.48}, {"member": "asymmetric 27.8° boundary (2 -8 7)/(-10 4 1) (Σ13)", "r²SCAN": 2.85, "PBEsol": 2.71, "RPBE": 2.53}, {"member": "asymmetric 33.6° boundary (-2 -13 5)/(-3 -3 2) (Σ33)", "r²SCAN": 2.71, "PBEsol": 2.59, "RPBE": 2.4}, {"member": "asymmetric 35.4° boundary (1 -4 1)/(-11 -4 5) (Σ27)", "note": "In r²SCAN another form, within 0.01 J/m² of this one, resists 12% more.", "r²SCAN": 2.85, "PBEsol": 2.71, "RPBE": 2.52}, {"member": "asymmetric 40.5° boundary (5 -14 3)/(-5 -13 6) (Σ23)", "r²SCAN": 2.77, "PBEsol": 2.62, "RPBE": 2.45}, {"member": "asymmetric 43.2° boundary (5 -8 4)/(-10 -2 1) (Σ35)", "r²SCAN": 2.64, "PBEsol": 2.52, "RPBE": 2.34}, {"member": "asymmetric 44.4° boundary (1 -11 5)/(-1 -1 1) (Σ21)", "note": "In r²SCAN another form, within 0.01 J/m² of this one, resists 16% more.", "r²SCAN": 2.82, "PBEsol": 2.69, "RPBE": 2.5}, {"member": "asymmetric 46.4° boundary (12 -11 5)/(16 -3 -5) (Σ29)", "r²SCAN": 2.8, "PBEsol": 2.68, "RPBE": 2.49}, {"member": "asymmetric 48.2° boundary (5 -7 1)/(-1 -1 1) (Σ15)", "r²SCAN": 2.8, "PBEsol": 2.67, "RPBE": 2.49}, {"member": "asymmetric 48.9° boundary (1 -4 0)/(-10 -2 7) (Σ51)", "r²SCAN": 2.93, "PBEsol": 2.8, "RPBE": 2.6}, {"member": "asymmetric 50.1° boundary (2 -3 0)/(-2 8 -7) (Σ39)", "r²SCAN": 2.84, "PBEsol": 2.71, "RPBE": 2.52}, {"member": "asymmetric 52.2° boundary (3 -4 0)/(2 -11 10) (Σ75)", "r²SCAN": 2.65, "PBEsol": 2.52, "RPBE": 2.36}, {"member": "asymmetric 52.2° boundary (5 -11 3)/(-5 -9 7) (Σ31)", "r²SCAN": 2.67, "PBEsol": 2.54, "RPBE": 2.38}, {"member": "asymmetric 61.9° boundary (1 -5 5)/(-7 -1 1) (Σ17)", "note": "Fewer than two of the independent searches ended on a form that r²SCAN puts within 0.03 J/m² of this one, so a lower one may well exist.", "r²SCAN": 2.61, "PBEsol": 2.5, "RPBE": 2.33}], "agreement": {"margin": 0.03, "all methods": {"on_each_member's_sign": {"agree": 14, "disagree": 0}, "on_each_pair's_order": {"agree": 64, "disagree": 0, "too_close_to_tell": 27}}, "PBEsol against r²SCAN": {"on_each_member's_sign": {"agree": 14, "disagree": 0}, "on_each_pair's_order": {"agree": 67, "disagree": 0, "too_close_to_tell": 24}, "mean_difference": -0.13, "mean_absolute_difference_as_percent_of_the_mean_size": 4.7, "mean_absolute_difference_in_changes_between_members_as_percent_of_their_mean_size": 10.5}, "RPBE against r²SCAN": {"on_each_member's_sign": {"agree": 14, "disagree": 0}, "on_each_pair's_order": {"agree": 66, "disagree": 0, "too_close_to_tell": 25}, "mean_difference": -0.31, "mean_absolute_difference_as_percent_of_the_mean_size": 11.2, "mean_absolute_difference_in_changes_between_members_as_percent_of_their_mean_size": 15.6}}}]}